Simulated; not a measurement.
{"formula": "TlAlV2O8", "space_group": "C2/m", "property": "electric field gradients and quadrupole couplings", "method": {"name": "r²SCAN", "program": "dft", "known_error": "In our tests on 74 crystals, 83 quadrupole couplings of various elements lay typically 10% from the measured ones, and within 25% four times in five, though small ones can be far off."}, "notes": ["The gradients are for atoms at rest. Vzz is the tensor's principal value of largest size. A coupling is the size of eQVzz/h, for the isotope's tabulated quadrupole moment Q (Stone, IAEA, INDC(NDS)-0833, 2021). A site's number counts its element's sites in the structure's order.", "Spin–orbit coupling is left out, which can move the gradients at and beside Tl. In our tests it moved some heavy elements' by next to nothing, and Bi's in Bi₂Se₃ by over half.", "We haven't compared a gradient at Tl with measurement, so the known error doesn't cover it.", "The remaining notes are on the crystal's structure and ground state.", "In our tests on thirteen oxides of pentavalent V, the gap in r²SCAN was from 13% narrower than the measured one to 30% wider, and more often wider."], "structure": {"cell": {"a": 8.366, "b": 5.608, "c": 6.435, "beta": 90.09}, "sites": [["Tl", "2a", 0, 0, 0], ["Al", "2c", 0, 0, 0.5], ["V", "4i", 0.3582, 0, 0.2691], ["O", "4i", 0.2213, 0, 0.4533], ["O", "4i", 0.2666, 0, 0.0393], ["O", "8j", 0.0254, 0.236, 0.7135]], "relaxed_in": "r²SCAN", "starting_structure": "a calculated one, made by putting other elements into a structure from the Materials Project or the Crystallography Open Database and relaxing it with the learned potential PET-OMat"}, "values": {"sites": {"Tl": {"Vzz_1e21_V_per_m2": 16.5, "asymmetry": 0.48}, "Al": {"Vzz_1e21_V_per_m2": -0.48, "asymmetry": 0.4, "Vzz_axis": "towards a neighbouring O", "isotope": "27Al", "quadrupole_coupling_size_MHz": 1.69, "highest_NQR_line_MHz": 0.493}, "V": {"Vzz_1e21_V_per_m2": 1.43, "asymmetry": 0.73, "isotope": "51V", "quadrupole_coupling_size_MHz": 1.8, "highest_NQR_line_MHz": 0.364}, "O1": {"Vzz_1e21_V_per_m2": 2.34, "asymmetry": 0.23, "isotope": "17O", "quadrupole_coupling_size_MHz": 1.45, "highest_NQR_line_MHz": 0.429}, "O2": {"Vzz_1e21_V_per_m2": 4.36, "asymmetry": 0.25, "isotope": "17O", "quadrupole_coupling_size_MHz": 2.7, "highest_NQR_line_MHz": 0.8}, "O3": {"Vzz_1e21_V_per_m2": -5.43, "asymmetry": 0.53, "isotope": "17O", "quadrupole_coupling_size_MHz": 3.36, "highest_NQR_line_MHz": 0.961}}}, "ground_state": {"method": "r²SCAN", "program": "dft", "energy_above_hull_meV_per_atom": 0, "magnetic_order": "none"}, "notes_on_the_results": {"notes": ["By Löwdin's projections, Al's p orbital along the axis of Vzz holds 0.44 electrons, and the two across it 0.42 each on average. These counts move charge from anions to cations, so they compare only between sites with like neighbours, and to about 0.03 electron. In our tests an imbalance of under 0.2 electron followed the gradient poorly."]}, "run_times": {"this_property": ["r²SCAN single point with electric field gradients (12 atoms, 288 k-points): 32 s on 4 vCPUs (Intel Xeon).", "r²SCAN single point (12 atoms, 288 k-points): 42 s on 4 vCPUs (Intel Xeon).", "Together these used 4.9 vCPU-minutes."]}}